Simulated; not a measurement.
{"formula": "Nd3NiAlS7", "space_group": "P6_3", "property": "electric field gradients and quadrupole couplings", "method": {"name": "r²SCAN", "program": "our DFT code", "known_error": "In our tests on 74 crystals, none a known magnet or with a U, 83 quadrupole couplings lay typically 10% from the measured ones, but small ones can be far off, and in four salts with nearly degenerate d orbitals Fe's Mössbauer splittings were mostly 1.6 to 3 times too large."}, "notes": ["The gradients are for atoms at rest. Vzz is the tensor's principal value of largest size. A coupling is the size of eQVzz/h, for the isotope's tabulated quadrupole moment Q (Stone, IAEA, INDC(NDS)-0833, 2021). A site's number counts its element's sites in the structure's order.", "The gradient at Ni is less sure than the known error says. In our repeats of gradients over 0.3 × 10²¹ V/m² that passed our other checks, our DFT code's and VASP's sizes differed by over a quarter at 17 of 48 sites of Ni and 12 of 44 of Ir, against 4% of all others.", "The gradients are those of the magnetic state, whose order, uneven filling of the orbitals or slight distortion can give a site a gradient or an asymmetry that the structure's symmetry forbids. Where it makes a site's atoms differ, the largest is given. An NQR line leaves out the hyperfine field of that order, which would split it.", "Any hyperfine field from the 4f moments of Nd is left out.", "The remaining notes are on the crystal's structure and ground state.", "Nd is calculated as trivalent, with its 4f electrons held in the core, so their moment and levels are left out. Its PAW file is pslibrary's, regenerated with an added f projector that was set by agreement with VASP.", "r²SCAN can choose the wrong magnetic order, or give one to a crystal that really has none."], "caution": "The crystal's structure or ground state is in some doubt; see the notes after the results.", "values": {"sites": {"Nd": {"Vzz_1e21_V_per_m2": null}, "Ni": {"Vzz_1e21_V_per_m2": 1.08, "asymmetry": 0.0, "isotope": "61Ni", "quadrupole_coupling_size_MHz": 4.22, "highest_NQR_line_MHz": 2.11}, "Al": {"Vzz_1e21_V_per_m2": -0.183, "asymmetry": 0.0, "Vzz_axis": "along c (towards a neighbouring S)", "isotope": "27Al", "quadrupole_coupling_size_MHz": 0.65, "highest_NQR_line_MHz": 0.195}, "S1": {"Vzz_1e21_V_per_m2": 4.13, "asymmetry": 0.0, "isotope": "33S", "quadrupole_coupling_size_MHz": 6.93, "highest_NQR_line_MHz": 3.47}, "S2": {"Vzz_1e21_V_per_m2": -4.02, "asymmetry": 0.16, "isotope": "33S", "quadrupole_coupling_size_MHz": 6.75, "highest_NQR_line_MHz": 3.39}, "S3": {"Vzz_1e21_V_per_m2": 2.7, "asymmetry": 0.3, "isotope": "33S", "quadrupole_coupling_size_MHz": 4.53, "highest_NQR_line_MHz": 2.3}}}, "structure": {"cell": {"a": 9.877, "c": 6.203}, "sites": [["Nd", "6c", 0.1538, 0.3759, 0], ["Ni", "2a", 0, 0, 0.3219], ["Al", "2b", "1/3", "2/3", 0.4237], ["S", "2b", "1/3", "2/3", 0.7821], ["S", "6c", 0.0952, 0.2264, 0.5834], ["S", "6c", 0.0943, 0.5709, 0.2787]], "relaxed_in": "r²SCAN", "starting_structure": "a calculated one from the Materials Project"}, "ground_state": {"method": "r²SCAN", "program": "our DFT code", "energy_above_hull_meV_per_atom": 0, "magnetic_order_without_4f_moments": "antiferromagnetic"}, "notes_on_the_results": {"notes": ["In 10²¹ V/m², Vzz comes out as −10.7 (asymmetry 0.56) at Nd. That isn't given as a value, since the 4f electrons are frozen as a round shell, which leaves out their own gradient.", "By Löwdin's projections, Al's p orbital along the axis of Vzz holds 0.57 electrons, and the two across it 0.55 each on average. These counts move charge from anions to cations, so they compare only between sites with like neighbours, and to about 0.03 electron. In our tests an imbalance of under 0.2 electron followed the gradient poorly.", "The remaining notes are on the crystal's structure and ground state.", "Without a U, the gap in r²SCAN of a compound with moments on an open d shell can be several times too narrow."]}, "run_times": {"this_property": ["Our DFT code, r²SCAN single point with electric field gradients (24 atoms, 96 k-points, spin-polarised): 51 s on 16 vCPUs (AMD EPYC).", "Our DFT code, r²SCAN single point (24 atoms, 96 k-points, spin-polarised): 52 s on 16 vCPUs (AMD EPYC).", "Together these used 27 vCPU-minutes."]}}